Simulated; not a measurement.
{"material": "amorphous Si₄O₅N₂", "defect": "Ge in place of Si", "method": "These results are calculated by density functional theory, in the hybrid HSE06 unless a key names another functional. The film is modelled by 6 periodic cells, with no surface, which were chosen from 32 for a low energy, a wide gap and few dangling bonds. First learned NEP potentials quenched them from the melt at about 4 K/ps and a chosen density, with springs against gas molecules, and the learned PET-MAD-S 1.6 annealed those. r²SCAN then aged each by keeping whichever of over 100 local disturbances lowered it, and r²SCAN+rVV10 relaxed it to zero stress. Plain r²SCAN then relaxed its atoms once more. Each site is a random Si atom of a cell. The film only relaxes about the defect, and isn't melted or annealed with it, so an impurity that was there during growth may be bonded otherwise. Our plane-wave PAW DFT code relaxed each charge at fixed volume and spin, first in r²SCAN (500 eV) from distorted starts and from the neighbouring charges' structures, and then in HSE06 (450 eV) from the best of those, at the k-point (¼, ¼, ¼), with Γ too for the band edges. Spin–orbit coupling and zero-point motion are left out. Charged cells have Kumagai and Oba's correction, and vertical levels that of Gake et al., both in our own code, with the film's dielectric constants from perturbation theory in r²SCAN, at Γ in one to three of its cells.", "known_error": "In our tests, mostly on vacancies, H and main-group guests in oxides and nitrides, a site's thermodynamic level in HSE06 moved by 0.05 eV in VASP at the same structures (root mean square), by 0.2 in a cell four times as large, and by 0.2 with 60% more starts, which moved a mean of six sites by 0.1. Most hardly moved, and a few by 1 eV or more. Those starts moved HSE06's vertical levels by 0.4 eV, and formation energies in both HSE06 and r²SCAN by 0.2, apart from two sites in Si₃N₄. Where we compared them, HSE06's gaps of such cells lay from about 1.5 eV under measured ones (SiO₂ and AlN) to about 1 over (Nb₂O₅), so whether a level near an edge is in a real film's gap isn't settled.", "check_against_measurements": "We found no measured level of an identified defect in an amorphous nitride. In HSE06, eleven vertical levels in amorphous oxides were 0.9 eV from measured absorption, photoemission and detrapping energies (root mean square), which misses our bar of 0.6, though an absorption also has the attraction that these leave out. The error in a change was 1.2 eV, against 2.1 for predicting none. HSE06's thermodynamic levels in two silicate glasses failed against redox potentials in melts: under 80% of pairs were in order, and changes were worse than predicting none. A melt compensates each charge and these cells don't, and the errors follow the defect's charge, by about 1 eV for each unit.", "warnings": ["Some of these results are doubtful; see the notes after them."], "definitions": "A level is the Fermi level at which two relaxed charges are equal in energy, whatever barrier lies between them. A vertical level keeps the atoms of its first charge, and has no attraction between electron and hole. Each method's edges are its own highest filled and lowest empty levels of the same cell with nothing added. They can be tail states, and they and the film's own traps can lie on the miscoordinated atoms that a fast quench leaves. U is the level at which a charge gains an electron less that at which it loses one. It is given only at sites where every carrier is on or beside the defect, and the spin on the Ge changes in both steps with no bond between anions made or broken, so its mean needn't be the difference of the mean levels. A carrier counts as spread if under about half of it lies in a sphere of 15 atoms' volume. So small a cell can't hold a shallow, hydrogen-like state. A state with no unpaired electron is spin-restricted. Each method has its own state of each charge, which is the lowest that it found, except that one with a spread carrier has to be 0.7 eV lower to count, and one with a carrier trapped elsewhere 0.5 eV. Charges that weren't tried can be lower, as the film itself can trap further carriers. A bond is any contact within 0.45 Å of the covalent radii's sum that no third atom bridges at over 80°. Formation energies have the Fermi level at the method's own valence edge, and exchange atoms with Ge and Si. They leave out what the glass itself gained, where undoing the defect shows a gain. If the Ge held all the change, its formal valence would be the charge plus 4. An atom's spin or share is that in its Voronoi cell.", "charges_tried": ["+1", "0", "−1", "−2"], "site": "3 of 6", "place_angstrom": [9.41, 3.85, 3.0], "bonds_of_the_Si_that_was_there_in_r2scan": "O at 1.62, O at 1.64, O at 1.64, N at 1.72 Å", "the_host_cells_atoms_by_number_of_bonds_in_r2scan": {"N": {"2": 1, "3": 19}, "O": {"2": 49, "3": 1}, "Si": {"4": 40}}, "structure_before_relaxing_made_from_the_r2scan_host": {"lattice_angstrom": [[11.6, 0.267, -0.137], [0.267, 11.379, 0.111], [-0.137, 0.111, 11.269]], "positions_angstrom": {"N1": [10.66, 8.31, 9.76], "N2": [6.32, 10.65, 8.86], "N3": [9.03, 11.58, 1.66], "N4": [0.38, 2.73, 5.43], "N5": [5.75, 4.04, 0.46], "N6": [9.39, 2.13, 3.01], "N7": [0.46, 5.58, 5.05], "N8": [8.71, 9.1, 3.46], "N9": [8.63, 5.84, 7.69], "N10": [0.14, 0.65, 1.58], "N11": [6.67, 2.21, 2.33], "N12": [10.75, 4.31, 6.97], "N13": [6.75, 9.85, 6.01], "N14": [4.08, 11.04, 10.7], "N15": [3.14, 1.03, 8.37], "N16": [11.04, 7.17, 7.24], "N17": [11.23, 8.55, 4.75], "N18": [7.51, 11.49, 4.0], "N19": [1.23, 5.93, 2.29], "N20": [3.11, 2.29, 5.88], "O21": [8.53, 3.52, 9.01], "O22": [10.58, 6.41, 0.52], "O23": [11.06, 1.41, 7.45], "O24": [10.73, 4.4, 2.2], "O25": [3.9, 9.74, 8.29], "O26": [10.17, 6.84, 2.97], "O27": [8.75, 8.47, 7.62], "O28": [2.94, 11.08, 1.73], "O29": [3.9, 3.63, 8.17], "O30": [2.16, 3.85, 3.79], "O31": [10.66, 10.77, 3.22], "O32": [3.96, 5.94, 7.03], "O33": [4.07, 2.56, 1.99], "O34": [8.33, 3.08, 0.31], "O35": [1.47, 10.13, 3.6], "O36": [3.3, 7.2, 0.8], "O37": [1.34, 1.04, 10.48], "O38": [1.55, 10.59, 7.69], "O39": [4.62, 1.1, 4.02], "O40": [4.81, 9.13, 1.45], "O41": [5.85, 6.69, 0.59], "O42": [3.05, 4.59, 0.67], "O43": [1.83, 1.27, 3.64], "O44": [1.87, 7.54, 6.35], "O45": [5.56, 0.97, 6.52], "O46": [10.76, 10.06, 7.71], "O47": [6.25, 8.66, 4.02], "O48": [3.63, 11.07, 6.06], "O49": [3.56, 2.44, 10.71], "O50": [9.65, 4.41, 4.5], "O51": [1.16, 6.38, 10.83], "O52": [8.02, 4.45, 2.36], "O53": [11.61, 11.2, 5.51], "O54": [8.81, 10.16, 10.03], "O55": [7.75, 1.23, 9.98], "O56": [11.31, 10.87, 10.62], "O57": [6.25, 4.62, 7.84], "O58": [5.22, 0.18, 1.65], "O59": [1.4, 2.96, 7.97], "O60": [4.95, 8.57, 10.26], "O61": [7.26, 5.57, 10.06], "O62": [10.77, 5.58, 9.39], "O63": [6.6, 7.23, 6.44], "O64": [3.04, 6.22, 4.48], "O65": [4.67, 5.67, 9.63], "O66": [4.3, 8.2, 5.75], "O67": [10.1, 9.19, 1.02], "O68": [8.22, 11.56, 7.68], "O69": [10.29, 2.01, 10.48], "O70": [8.93, 7.15, 5.3], "Si71": [2.94, 1.07, 10.08], "Si72": [4.12, 3.39, 0.61], "Si73": [5.16, 1.51, 2.57], "Si74": [10.22, 0.91, 2.2], "Si75": [3.32, 6.95, 5.93], "Si76": [3.11, 10.95, 7.59], "Si77": [11.1, 5.98, 1.97], "Si78": [7.33, 9.91, 4.32], "Si79": [1.48, 0.11, 2.59], "Si80": [4.7, 5.01, 8.13], "Si81": [7.89, 1.13, 2.8], "Si82": [7.65, 4.85, 8.64], "Si83": [8.73, 2.47, 10.25], "Si84": [4.25, 1.02, 5.56], "Si85": [11.66, 11.25, 7.12], "Si86": [5.82, 5.58, 10.8], "Si87": [10.34, 5.67, 7.84], "Si88": [4.74, 7.85, 0.46], "Si89": [5.88, 8.44, 5.6], "Si90": [10.32, 8.54, 8.07], "Si91": [9.41, 10.02, 2.23], "Si92": [8.19, 7.19, 6.76], "Si93": [10.2, 9.68, 10.7], "Si94": [9.71, 7.88, 4.1], "Si95": [1.88, 2.52, 4.67], "Si96": [2.24, 5.98, 0.85], "Si97": [0.07, 2.6, 7.14], "Si98": [2.92, 2.53, 7.57], "Si99": [11.06, 4.46, 5.28], "Si100": [11.49, 0.99, 10.96], "Si101": [11.18, 6.78, 10.39], "Si102": [7.14, 3.5, 1.34], "Si103": [1.76, 5.41, 3.88], "Si104": [6.72, 11.09, 7.17], "Si105": [0.36, 7.08, 5.94], "Si106": [4.88, 10.02, 9.55], "Si107": [7.88, 11.23, 9.26], "Si108": [11.73, 10.12, 4.33], "Si109": [4.36, 10.63, 1.11], "Ge110": [9.41, 3.85, 3.0]}}, "gap_in_hse06_ev": 5.06, "gap_in_r2scan_ev": 4.09, "levels": [{"charges": "+1/0", "above_valence_edge_in_hse06_ev": 0.32, "below_conduction_edge_in_hse06_ev": 4.75, "above_valence_edge_in_r2scan_ev": -0.28, "notes_on_hse06": ["Here a carrier lies mainly on the film's atoms beyond the defect's first neighbours at charge +1, in a trap that the film has anyway or that the defect made."]}, {"charges": "0/−1", "above_valence_edge_in_hse06_ev": 3.4, "below_conduction_edge_in_hse06_ev": 1.67, "above_valence_edge_in_r2scan_ev": 2.61, "notes_on_hse06": ["Here a carrier lies mainly on the film's atoms beyond the defect's first neighbours at charge −1, in a trap that the film has anyway or that the defect made."]}, {"charges": "−1/−2", "above_valence_edge_in_hse06_ev": 3.99, "below_conduction_edge_in_hse06_ev": 1.08, "above_valence_edge_in_r2scan_ev": 3.33, "notes_on_hse06": ["Here a carrier lies mainly on the film's atoms beyond the defect's first neighbours at charge −1 and −2, in a trap that the film has anyway or that the defect made."]}], "states_in_hse06": [{"charge": "+1", "unpaired_electrons": 1, "carriers": "some trapped elsewhere in the film", "lowest_of_the_charges_tried_at_fermi_levels": "below 0.32 eV", "formation_energy_in_r2scan_ev": 3.65, "correction_included_in_hse06_ev": 0.4, "bonds_of_the_added_Ge": "O at 1.73, O at 1.75, O at 1.76, N at 1.82 Å", "atoms_with_most_spin": [{"atom": "N18", "spin": 0.81, "from_the_added_atom_angstrom": 4.5, "bonds": "Si at 1.68, Si at 1.69 Å"}], "unpaired_electrons_tried_in_either_method": [1], "starts": {"HSE06": 3, "r²SCAN": 15}, "largest_force_ev_per_angstrom": 0.029, "relaxed_positions_of_atoms_that_moved_over_0.15_angstrom": {"N18": [7.57, 11.36, 3.87], "O38": [1.56, 10.61, 7.51], "O47": [6.26, 8.51, 4.07], "O52": [7.89, 4.53, 2.3], "O53": [11.44, 11.21, 5.49], "Si78": [7.32, 9.76, 4.31]}}, {"charge": "0", "unpaired_electrons": 0, "lowest_of_the_charges_tried_at_fermi_levels": "above 0.32 eV and below 3.40 eV", "formation_energy_in_r2scan_ev": 3.38, "bonds_of_the_added_Ge": "O at 1.74, O at 1.76, O at 1.76, N at 1.81 Å", "unpaired_electrons_tried_in_either_method": [0], "starts": {"HSE06": 1, "r²SCAN": 13}, "largest_force_ev_per_angstrom": 0.044, "relaxed_positions_of_atoms_that_moved_over_0.15_angstrom": {"O52": [7.91, 4.53, 2.3]}}, {"charge": "−1", "unpaired_electrons": 1, "carriers": "some trapped elsewhere in the film", "lowest_of_the_charges_tried_at_fermi_levels": "above 3.40 eV and below 3.99 eV", "formation_energy_in_r2scan_ev": 5.99, "correction_included_in_hse06_ev": 0.26, "bonds_of_the_added_Ge": "O at 1.75, O at 1.76, O at 1.76, N at 1.79 Å", "atoms_with_most_spin": [{"atom": "Si91", "spin": 0.67, "from_the_added_atom_angstrom": 5.6, "bonds": "O at 1.66, N at 1.72, N at 1.75 Å"}], "other_minima": [{"uncorrected_energy_over_this_in_hse06_ev": 1.36, "unpaired_electrons": 1, "carriers": "on or beside the defect"}], "unpaired_electrons_tried_in_either_method": [1], "starts": {"HSE06": 2, "r²SCAN": 17}, "largest_force_ev_per_angstrom": 0.02, "relaxed_positions_of_atoms_that_moved_over_0.15_angstrom": {"N8": [8.75, 9.27, 3.48], "N18": [7.14, 11.51, 3.71], "O31": [10.74, 11.14, 3.75], "O33": [4.19, 2.46, 2.09], "O38": [1.58, 10.58, 8.17], "O39": [4.44, 0.95, 4.02], "O48": [3.48, 11.05, 6.16], "O52": [7.9, 4.57, 2.3], "O53": [12.23, 11.0, 5.74], "Si73": [5.3, 1.32, 2.68], "Si74": [10.23, 0.76, 2.39], "Si85": [11.81, 11.19, 7.27], "Si91": [8.77, 9.83, 1.82], "Si94": [9.74, 8.04, 4.1], "Si108": [11.84, 10.19, 4.42]}}, {"charge": "−2", "unpaired_electrons": 0, "carriers": "some trapped elsewhere in the film", "lowest_of_the_charges_tried_at_fermi_levels": "above 3.99 eV", "formation_energy_in_r2scan_ev": 9.32, "correction_included_in_hse06_ev": 1.18, "bonds_of_the_added_Ge": "O at 1.75, O at 1.76, O at 1.77, N at 1.78 Å", "trapped_pairs": [{"what": "a pair of electrons", "mainly_on": [{"atom": "Si91", "share": 0.59, "from_the_added_atom_angstrom": 5.8, "bonds": "O at 1.76, N at 1.81, N at 1.94 Å"}, {"atom": "N8", "share": 0.1, "from_the_added_atom_angstrom": 5.5, "bonds": "Si at 1.67, Si at 1.74, Si at 1.94 Å"}]}], "unpaired_electrons_tried_in_either_method": [0, 2], "starts": {"HSE06": 1, "r²SCAN": 20}, "largest_force_ev_per_angstrom": 0.021, "relaxed_positions_of_atoms_that_moved_over_0.15_angstrom": {"N8": [8.74, 9.32, 3.5], "N18": [7.09, 11.56, 3.68], "O26": [10.18, 7.0, 2.98], "O31": [10.77, 11.17, 3.77], "O33": [4.23, 2.45, 2.13], "O38": [1.58, 10.59, 8.19], "O39": [4.41, 0.92, 4.03], "O40": [4.64, 9.08, 1.48], "O42": [3.06, 4.5, 0.84], "O48": [3.48, 11.04, 6.19], "O52": [7.91, 4.57, 2.29], "O53": [12.27, 10.99, 5.74], "O54": [8.95, 10.2, 9.85], "Si72": [4.16, 3.29, 0.78], "Si73": [5.36, 1.26, 2.73], "Si74": [10.21, 0.71, 2.36], "Si76": [3.09, 10.94, 7.76], "Si84": [4.12, 0.93, 5.58], "Si85": [11.83, 11.18, 7.26], "Si91": [8.54, 9.76, 1.63], "Si94": [9.72, 8.1, 4.08], "Si108": [11.85, 10.19, 4.42]}}], "notes_on_the_results": {"warnings": ["HSE06 often shares a hole between two O in silica, as at five of our six sites of Al there, where spin resonance finds it on one."]}}